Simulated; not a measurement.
{"formula": "Mo2.25V0.75Ge", "space_group": "Pm-3n", "property": "random alloy", "of": {"alloy": "(Mo1-xVx)3Ge", "x": 0.25}, "method": {"name": "r²SCAN on a special quasirandom cell of 64 atoms, at 0 K and without the entropy of mixing", "program": "The DFT code, and icet 4.0 for the arrangement", "known_error": "We have no test on such alloys, and in our tests on eight alloys of two metals, the mixing energy missed the measured or fitted one by 17 meV per atom on average, and by 48 in Cu–Au."}, "notes": ["The formation energy is relative to bcc Mo, bcc V and diamond Ge."], "structure": {"cell": {"a": 4.884}, "sites": [[{"Mo": 0.75, "V": 0.25}, "6c", 0.25, 0, 0.5], ["Ge", "2a", 0, 0, 0]], "relaxed_in": "r²SCAN", "starting_structure": "one between the relaxed Mo3Ge and V3Ge, both begun in the structure of Mo3Ge, which is a calculated one from the Materials Project"}, "values": {"mixing_energy_meV_per_atom": -46.7, "interaction_parameter_eV_per_shared_site": -0.332, "formation_energy_eV_per_atom": -0.259, "net_spin_moment_μB_per_atom": 0.0, "density_g_per_cm3": 9.32, "volume_Å3_per_atom": 14.56, "volume_above_vegards_law_percent": -0.1}, "ground_state": {"method": "r²SCAN", "program": "dft", "energy_above_hull_meV_per_atom": 5}, "notes_on_the_results": {"notes": ["Among measured and predicted phases the hull is of VMo5Ge2 (P-4m2) and V3Mo3Ge2 (R32), and lies 52 meV per atom below the end members in this structure, from which the mixing energy is taken.", "The mixing energy takes the end members on their usual meshes, and would be −45.8 meV per atom with them on the cell's own k-points. In our tests on small cells of metals, the k-points left errors of up to 4 meV per atom in the mixing energy.", "The cell's spins were started in the ferromagnetic order that was found for V3Ge. No other start was tried, so a lower state may exist, and a real alloy's spins may be disordered. The mixing energy is taken from each end member's own lowest state, which for Mo3Ge has no moments.", "The cell ended with next to no moment.", "The structure is the supercell's average, in Mo3Ge's symmetry, and the atoms lie up to 0.09 Å from its sites. A learned potential took the relaxation's first steps, and DFT finished it."]}, "run_times": {"this_property": ["r²SCAN single point, 5 runs (8 atoms): from 4 s (5×5×5 k-mesh, spin-polarised) to 8 s (686 k-points) on 4 vCPUs, summing to 27 s.", "r²SCAN relaxation (8 atoms, 500 k-points, 5 steps): 11 s on 4 vCPUs (Intel Xeon 6975P-C).", "r²SCAN single point with band energies (8 atoms, 500 k-points, bands at 100 k-points): 13 s on 4 vCPUs (Intel Xeon Platinum 8259CL).", "The learned potential PET-OMat, first guess at the structure, which DFT may not use (8 atoms): 11 s on 4 vCPUs (AMD EPYC).", "r²SCAN single point, 11 runs (8 atoms): from 3 s (500 k-points, light settings) to 1.7 min (500 k-points, spin-polarised, light settings) on 4 vCPUs (Intel Xeon), summing to 6.8 min.", "r²SCAN single point, 7 runs: from 11 s (16 atoms, 6×6×6 k-mesh, spin-polarised, light settings) to 5.3 min (64 atoms, 120 k-points) on 16 vCPUs (Intel Xeon), summing to 8.8 min.", "r²SCAN relaxation, 3 runs (spin-polarised, 4 steps): from 5 s (8 atoms, 500 k-points) to 18 min (64 atoms, 4×4×4 k-mesh) on 16 vCPUs (Intel Xeon), summing to 31 min.", "r²SCAN single point with band energies, 2 runs (8 atoms, 864 k-points, bands at 85 k-points, spin-polarised): 13 to 17 s each on 16 vCPUs (Intel Xeon).", "The learned potential PET-OMat, relaxations of the shaken end members, with the choice of their supercell (64 atoms): 23 s on 4 vCPUs (AMD EPYC).", "icet and the learned potential PET-OMat, search for a special quasirandom structure, and its relaxation to start DFT from (64 atoms): 23 s on 4 vCPUs (AMD EPYC).", "Together these used 11 vCPU-hours.", "Its runs, timed or not, include those on its pure end members."]}}